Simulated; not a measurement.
{"formula": "Re", "space_group": "P6_3/mmc", "property": "the elastic constants, and the bulk, shear and Young's moduli", "method": {"name": "small strains, starting from the crystal as relaxed in rev-vdW-DF2", "program": "VASP 6.6.1", "run_in": "rev-vdW-DF2", "as_run": ["VASP strained the relaxed crystal, in rev-vdW-DF2."], "in_general": "The cell is strained slightly along each independent direction, its atoms are relaxed, and the elastic constants are read from the stresses, in the ground state's own method and magnetic order. The moduli are Hill's means for a dense polycrystal at 0 K. They say how a perfect crystal gives at first, and nothing of when it yields or breaks. Our DFT code, VASP or ABINIT gives the forces and stresses, and our own scripts fit the constants to them. Outside our DFT code they also relax the atoms, and they correct VASP's stress for its cutoff."}, "notes": ["VASP strained the relaxed crystal, in rev-vdW-DF2."], "values": {"bulk_modulus_in_GPa": 377, "shear_modulus_in_GPa": 179, "Young's_modulus_in_GPa": 464}, "structure": {"cell": {"a": 2.766, "c": 4.462}, "sites": [["Re", "2c", "1/3", "2/3", 0.25]], "relaxed_in": "rev-vdW-DF2", "starting_structure": "a measured one from the Crystallography Open Database"}, "notes_on_the_results": {"notes": ["Elastic constants in GPa (atoms relaxed under strains of about 2%, x along a and y in the plane of a and b): C₁₁ = 629, C₁₂ = 276, C₁₃ = 225, C₃₃ = 686, C₄₄ = 160.", "A polycrystal, by Hill's mean: bulk modulus 377 GPa, shear modulus 179 GPa, Young's modulus 464 GPa, Poisson's ratio 0.30."]}, "run_times": {"this_calculation": ["The learned potential PET-OMat, finite-difference Hessian to precondition DFT's relaxation, 4 runs (2 atoms): 1 to 9 s each on 4 vCPUs (AMD EPYC), summing to 20 s.", "VASP, rev-vdW-DF2 relaxation in a fixed cell for the elastic constants, 4 runs (2 atoms, 15,138 k-points): from 46 s (1 step) to 32 min (8 steps) on 16 vCPUs, summing to 56 min.", "Together these used 15 vCPU-hours."]}}